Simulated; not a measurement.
{"formula": "Ni2Pd3O8", "space_group": "C2/m", "property": "magnetic ordering temperature, exchange couplings and magnons", "method": {"name": "r²SCAN+U (U = 2.4 eV on Ni) fit to collinear orders' energies, with a classical Monte Carlo", "program": "The DFT code and UppASD 6.0.2", "known_error": "On oxides and fluorides with a U it was mostly too low, and came within a quarter of the measured ordering temperature for 7 of 9 in our first test but only 1 of 11 in a second, where it gave 0.1 to 2 times the measured one, and it was far too high for a ferromagnetic iodide."}, "notes": ["The couplings are from the energies of collinear orders, with the relaxed crystal held. 19 runs were made, in cells of up to 26 atoms. The k-meshes have 32 to 64 points.", "The magnons are from linear spin-wave theory without anisotropy.", "The Curie–Weiss temperature is much rougher than an ordering temperature, and can have the wrong sign where couplings compete.", "A coupling's neighbours are the number of such pairs that an atom of its first site has, on average.", "With the same couplings, quantum spins S would have mean-field and Curie–Weiss temperatures (S + 1)/S times as large as these classical ones.", "With a U the couplings and magnons may still be too strong. Classical spins order too low, which can hide that in the temperature.", "The remaining notes are on the crystal's structure and ground state.", "In our tests on oxides of divalent Mn or Ni, the gap in r²SCAN with a U was mostly too narrow, by up to 1.8 eV.", "r²SCAN+U can choose the wrong magnetic order, or give one to a crystal that really has none."], "structure": {"cell": {"a": 9.408, "b": 5.925, "c": 5.149, "beta": 97.36}, "sites": [["Ni", "4i", 0.2945, 0, 0.9416], ["Pd", "2a", 0, 0, 0], ["Pd", "4h", 0, 0.2526, 0.5], ["O", "4i", 0.1095, 0, 0.3547], ["O", "4i", 0.3865, 0, 0.6247], ["O", "8j", 0.1249, 0.2317, 0.8515]], "relaxed_in": "r²SCAN+U (U = 2.4 eV on Ni)", "starting_structure": "a calculated one from the Alexandria database"}, "values": {"neel_temperature_K": 31, "mean_field_temperature_K": 52, "curie_weiss_temperature_K": -49, "model_keeps_the_order": true, "magnon_bandwidth_meV": 14, "fastest_magnon_speed_km_per_s": 5.1, "slowest_magnon_speed_km_per_s": 3.4, "mean_spins_with_what_they_induce_μB": {"Ni": 2.0}, "chief_couplings": [{"pair": "Ni–Ni", "distance_Å": 3.16, "neighbours": 2, "spins": "opposed", "J_meV": -4.81}, {"pair": "Ni–Ni", "distance_Å": 3.84, "neighbours": 1, "spins": "opposed", "J_meV": -2.17}, {"pair": "Ni–Ni", "distance_Å": 5.4, "neighbours": 2, "spins": "opposed", "J_meV": 0.04}, {"pair": "Ni–Ni", "distance_Å": 5.56, "neighbours": 4, "spins": "parallel", "J_meV": 0.12}, {"pair": "Ni–Ni", "distance_Å": 5.65, "neighbours": 1, "spins": "opposed", "J_meV": -0.08}, {"pair": "Ni–Ni", "distance_Å": 5.92, "neighbours": 2, "spins": "parallel", "J_meV": -0.28}, {"pair": "Ni–Ni", "distance_Å": 6.34, "neighbours": 1, "spins": "opposed", "J_meV": -0.76}, {"pair": "Ni–Ni", "distance_Å": 6.7, "neighbours": 1, "spins": "opposed", "J_meV": -0.43}, {"pair": "Ni–Ni", "distance_Å": 7.16, "neighbours": 4, "spins": "parallel", "J_meV": 0.11}]}, "ground_state": {"method": "r²SCAN+U", "program": "dft", "energy_above_hull_meV_per_atom": 35, "magnetic_order": "antiferromagnetic"}, "notes_on_the_results": {"notes": ["They are fitted to E = −Σ J e·e over pairs of unit vectors, so a positive J favours parallel spins. There are 10 couplings, out to 7.2 Å, which take in those of longer bonds. Of the couplings, 1 is too small to tell from none, and taken as none. The fit has no separate term for 3 bonds within that reach, the shortest at 6.51 Å, so their couplings are either missing or taken in by others. The fit misses the energies by 0.04 meV per spin, where those energies span 13 meV per spin.", "All of one atom's couplings add up to: Ni +13.3 meV. In such a sum each counts as positive where it favours this order. In the model, parallel spins lie 13 meV per spin above this order, with the structure held.", "In the model this order is stable against every small turn, so no spiral, canting or other order lies lower."]}, "run_times": {"this_property": ["r²SCAN+U single point, 2 runs (13 atoms, 64 k-points, spin-polarised): 15 to 21 s each on 4 vCPUs (AMD EPYC).", "r²SCAN+U single point, 17 runs (26 atoms, spin-polarised): from 9 s (36 k-points) to 20 s (32 k-points) on 16 vCPUs (AMD EPYC), summing to 4.0 min.", "UppASD, classical Heisenberg Monte Carlo temperature scan with the model's ground state and spin waves (2 spins and 18 couplings per cell, supercells of some thousands of spins): 29 s on 16 vCPUs (AMD EPYC).", "Together these used 74 vCPU-minutes."]}}